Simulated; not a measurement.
{"formula": "Sr2Cu4SnAs3", "space_group": "P-4m2", "property": "orbital make-up of the electronic states", "method": {"name": "r²SCAN, with Löwdin's projections of the states", "program": "our DFT code", "known_error": "In our tests on 61 crystals, our DFT code and VASP agreed within 0.05 eV on a centre and 1 point on a share nine times in ten, but another choice of orbitals often changes a share by 10 to 60% of itself, and typically moves a centre by 0.1 eV, or by 0.3 for an early metal's d and 0.7 for a metal's p."}, "notes": ["Our DFT code projects the states on free atoms' orbitals, made orthogonal by Löwdin's method, and our own script averages over energy, so counts and shares are approximate.", "A shell's centre is the mean energy of the middle 80% of its filled states, over all its element's atoms, and its marks are the means around their 10% and 90% points. Its count includes its share of the bonds, so a formally empty shell has one too.", "Energies are from the Fermi level, and states are counted down to −12 eV, or −17 for Sn 5s, Sn 5p, As 4s and As 4p. A shell may have gaps between its marks, so its centre is a mean and needn't be a level. Weight in a distant band can pull a mark far out, and the centre too.", "Densities of states are of both spins, and are converged to about 5%, except beside narrow peaks and in dips. Those at the Fermi level are averaged over about 0.1 eV, so beside a steep edge they take in its tail.", "The rest of the states lies in shells that aren't named, such as most elements' outer s, or in no orbital, as between the atoms. Most metals' empty p shells aren't projected on, so their neighbours' counts and shares take in part of that weight.", "The empty d shell of Sr is projected on for the shares, and not for the counts.", "The d shell of Sr is wide enough to take in part of the neighbours' states, so its weight at the Fermi level can be too high.", "These states are calculated without spin–orbit coupling, which would split Sn 5p."], "values": {"filled_shells": {"Cu 3d": {"electrons_per_atom": 9.8, "centre_eV": -3.04, "lower_mark_eV": -4.1, "upper_mark_eV": -1.9}, "Sn 5s": {"electrons_per_atom": 1.6, "centre_eV": -7.17, "lower_mark_eV": -10.0, "upper_mark_eV": -1.6}, "Sn 5p": {"electrons_per_atom": 3.0, "centre_eV": -3.17, "lower_mark_eV": null, "upper_mark_eV": -0.6}, "As 4s": {"electrons_per_atom": 1.7, "centre_eV": -11.17, "lower_mark_eV": -12.1, "upper_mark_eV": -5.7}, "As 4p": {"electrons_per_atom": 4.3, "centre_eV": -3.28, "lower_mark_eV": -5.5, "upper_mark_eV": -0.7}}, "states_at_the_fermi_level_per_eV_per_atom": 0.32, "mean_states_per_eV_per_atom_in_ranges_from_the_fermi_level": {"−1.5 to 0 eV": 0.49, "−0.3 to 0 eV": 0.35, "0 to 0.3 eV": 0.2, "0 to 1.5 eV": 0.15}, "shares_at_the_fermi_level_percent": {"As 4p": 41, "Cu 3d": 22, "Sn 5p": 15, "Sr 4d": 11, "As 4s": 3, "Sn 5s": 2, "the rest": 6}, "states_at_the_fermi_level_per_eV_per_atom_of_its_element": {"Sr 4d": 0.18, "Cu 3d": 0.18, "Sn 5s": 0.078, "Sn 5p": 0.5, "As 4s": 0.028, "As 4p": 0.44}}, "structure": {"cell": {"a": 4.297, "c": 10.509}, "sites": [["Sr", "2g", 0, 0.5, 0.2329], ["Cu", "1a", 0, 0, 0], ["Cu", "1b", 0.5, 0.5, 0], ["Cu", "2g", 0, 0.5, 0.6434], ["Sn", "1c", 0.5, 0.5, 0.5], ["As", "1d", 0, 0, 0.5], ["As", "2g", 0, 0.5, 0.8731]], "relaxed_in": "r²SCAN", "starting_structure": "a calculated one from the Alexandria database"}, "ground_state": {"method": "r²SCAN", "program": "our DFT code", "energy_above_hull_meV_per_atom": 35, "magnetic_order": "none"}, "notes_on_the_results": {"notes": ["Part of Sn 5p lies far down, among the s bands, which pull its lower mark down to −8.0 eV, so that isn't given as a value.", "Within 1.5 eV of the Fermi level the density of states, per eV and atom and averaged over about 0.1 eV, is highest (0.67) at the lower end of that range. Within 1.5 eV of the Fermi level it is lowest (0.099) at +1.10 eV."]}, "run_times": {"this_property": ["Our DFT code, r²SCAN single point with density of states, 2 runs (10 atoms, 256 k-points, 1,575-point k-mesh for the density of states): 33 s each on 16 vCPUs (AMD EPYC).", "Of these, the runs added for the analysis of the shells (methods run: r²SCAN) used 8.8 vCPU-minutes.", "Of these, the runs added for the analysis of the Fermi level (methods run: r²SCAN) used 8.8 vCPU-minutes.", "A calculation may also rest on runs that weren't added for it."]}}